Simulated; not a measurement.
{"material": "β-Al₀.₇₅In₀.₅Ga₀.₇₅O₃/β-Ga₂O₃ on β-Ga₂O₃(010)", "family": "junctions of β-Ga₂O₃'s alloys", "design": {"substrate": "beta-Ga2O3", "face": "010", "first": "beta-Al0.75In0.5Ga0.75O3", "second": "beta-Ga2O3"}, "junction": "β-Al₀.₇₅In₀.₅Ga₀.₇₅O₃/β-Ga₂O₃ on β-Ga₂O₃(010)", "structure": "β-gallia", "substrate": "β-Ga₂O₃", "face": "(010)", "method": {"program": "dft", "version": "0.2.0 for most permittivities and relaxations of superlattices", "settings": "PAW at 520 eV. Each layer is relaxed in r²SCAN as a strained bulk crystal. Its band edges are those of a dielectric-dependent hybrid, which is PBE0 with its share of exact exchange set once to the inverse of the layer's electronic permittivity in r²SCAN. r²SCAN adds the shifts from a finer k-mesh and from spin–orbit coupling. The potentials at the atoms of an r²SCAN superlattice line up the two layers, whose middles are held while the interfaces relax, and the barriers are the mean of its two interfaces'."}, "check_against_measurements": {"summary": "The barrier for electrons was compared with 10 measured junctions of β-(Al,Ga)₂O₃ on β-Ga₂O₃ (Bhuiyan et al., 2020, 2021 and 2023; Wakabayashi et al., 2018), each a valence offset from photoemission plus measured gaps, with up to 52% Al, which was rounded to eighths. Its mean error was 0.07 eV in a value and 0.12 eV in a change between two junctions, but nine of the ten come from one laboratory and are uncertain by 0.15 to 0.2 eV, and four are on (100), which isn't offered here since its calculated value depends by up to 0.2 eV on where the alloy's cell is cut. The barrier for holes, on which the type of alignment rests, failed its check, and the face's effect, alloys with In or more Al, other substrates and the gaps are unchecked.", "properties": {"barrier for electrons": {"bar": "met", "least_change_taken_as_resolved": "0.2 eV"}}, "failed": {"barrier for holes": "an error in a change of 0.133 eV, against a bar of 0.06 and 0.125 for predicting no change"}}, "warnings": "An alloy is one small ordered cell, the interfaces are undoped, and the atoms don't vibrate. Whether a layer could be grown, or would relax its strain, separate or take another structure, is untested.", "definitions": "The barrier for electrons is the second layer's conduction edge less the first's, and that for holes is the first's valence edge less the second's. Of the four methods, the last is the result, and the only one that the check against measurements speaks of. The substrate only sets the lattice in the plane. Strain is positive under tension, against a lattice that in an alloy is interpolated linearly between calculated ones.", "barriers_from_the_first_layer_into_the_second_eV": {"r²SCAN": {"electrons": 0.015, "holes": 0.174}, "HSE06": {"electrons": 0.089, "holes": 0.18}, "dielectric-dependent hybrid": {"electrons": 0.028, "holes": 0.055}, "that hybrid with spin–orbit coupling": {"electrons": 0.027, "holes": 0.054}}, "calculated_alignment": "between straddling and staggered, as one barrier is under 0.1 eV", "layers": [{"material": "β-Al₀.₇₅In₀.₅Ga₀.₇₅O₃", "is_an_ordered_model_of_an_alloy": true, "strains_along_the_cell_vectors_in_the_plane_percent": [-0.58, -1.57], "principal_strains_in_the_plane_percent": [-2.19, -0.32], "strain_along_the_growth_percent": 1.06, "mean_bonds_A": {"In–O": 2.129, "Al–O": 1.969, "Al–O in tetrahedra": 1.795, "Ga–O in tetrahedra": 1.834}, "electronic_permittivity_r2scan": 3.53, "share_of_exact_exchange": 0.284, "orbitals_of_the_edges_r2scan": {"valence": {"O 2p": 0.988, "Ga 3d": 0.006}, "conduction": {"O 2s": 0.274, "O 2p": 0.111, "In 5s": 0.217, "In 5p": 0.017, "Al 3s": 0.091, "Al 3p": 0.006, "Ga 4s": 0.274, "Ga 4p": 0.01}}, "gap_eV": {"r²SCAN": 2.834, "HSE06": 3.902, "dielectric-dependent hybrid": 4.958, "that hybrid with spin–orbit coupling": 4.96}, "structure_before_relaxing_A": {"symbols": ["O", "O", "O", "O", "O", "O", "O", "O", "O", "O", "O", "O", "In", "In", "Al", "Al", "Al", "Ga", "Ga", "Ga"], "cell": [[5.809, 0.0, 0.0], [-2.925066, 11.899769, 0.0], [0.0, 0.0, 3.107559]], "positions": [[0.156354, 1.963462, 0.0], [2.764431, 2.05866, 0.0], [0.04208, 5.902285, 0.0], [2.841854, 5.997484, 0.0], [0.119503, 9.841109, 0.0], [2.72758, 9.936307, 0.0], [4.304387, 0.047599, 1.553779], [1.582036, 3.891225, 1.553779], [4.190113, 3.986423, 1.553779], [-1.306179, 7.913346, 1.553779], [1.301898, 8.008545, 1.553779], [-1.420453, 11.85217, 1.553779], [2.990452, 4.045922, 0.0], [-0.106518, 7.853848, 0.0], [1.356015, 1.903963, 1.553779], [1.527919, 9.995806, 1.553779], [4.354899, 1.070979, 0.0], [-1.470965, 10.82879, 0.0], [-0.008432, 4.878905, 1.553779], [2.892366, 7.020864, 1.553779]]}, "structure_after_relaxing_A": {"symbols": ["O", "O", "O", "O", "O", "O", "O", "O", "O", "O", "O", "O", "In", "In", "Al", "Al", "Al", "Ga", "Ga", "Ga"], "cell": [[5.809, 0.0, 0.0], [-2.925066, 11.899769, 0.0], [0.0, 0.0, 3.116755]], "positions": [[0.145768, 1.763473, 0.0], [2.730091, 1.828496, 0.0], [0.08086, 5.777494, -0.0], [2.831987, 6.11677, 0.0], [0.20731, 10.056605, -0.0], [2.676841, 10.110533, 0.0], [4.335974, 0.114774, 1.558378], [1.464657, 3.661762, 1.558378], [4.296763, 3.858793, 1.558378], [-1.407776, 8.064167, 1.558378], [1.417323, 8.223108, 1.558378], [-1.449394, 11.843774, 1.558378], [2.943137, 3.968945, 0.0], [-0.047449, 7.909539, -0.0], [1.278497, 1.741991, 1.558378], [1.56791, 10.180794, 1.558378], [4.339036, 0.994394, 0.0], [-1.466101, 10.881719, -0.0], [0.01287, 4.787979, 1.558378], [2.881037, 7.112582, 1.558378]]}}, {"material": "β-Ga₂O₃", "is_an_ordered_model_of_an_alloy": false, "strains_along_the_cell_vectors_in_the_plane_percent": [0.0, 0.0], "principal_strains_in_the_plane_percent": [0.0, 0.0], "strain_along_the_growth_percent": -0.0, "mean_bonds_A": {"Ga–O": 1.998, "Ga–O in tetrahedra": 1.844}, "electronic_permittivity_r2scan": 3.77, "share_of_exact_exchange": 0.265, "orbitals_of_the_edges_r2scan": {"valence": {"O 2p": 0.986, "Ga 4p": 0.005, "Ga 3d": 0.007}, "conduction": {"O 2s": 0.318, "O 2p": 0.009, "Ga 4s": 0.66, "Ga 4p": 0.012}}, "gap_eV": {"r²SCAN": 3.023, "HSE06": 4.17, "dielectric-dependent hybrid": 5.04, "that hybrid with spin–orbit coupling": 5.041}, "structure_before_relaxing_A": {"symbols": ["O", "O", "O", "O", "O", "O", "O", "O", "O", "O", "O", "O", "Ga", "Ga", "Ga", "Ga", "Ga", "Ga", "Ga", "Ga"], "cell": [[5.809, 0.0, 0.0], [-2.925066, 11.899769, 0.0], [0.0, 0.0, 3.039]], "positions": [[0.156354, 1.963462, 0.0], [2.764431, 2.05866, 0.0], [0.04208, 5.902285, 0.0], [2.841854, 5.997484, 0.0], [0.119503, 9.841109, 0.0], [2.72758, 9.936307, 0.0], [4.304387, 0.047599, 1.5195], [1.582036, 3.891225, 1.5195], [4.190113, 3.986423, 1.5195], [-1.306179, 7.913346, 1.5195], [1.301898, 8.008545, 1.5195], [-1.420453, 11.85217, 1.5195], [2.990452, 4.045922, 0.0], [-0.106518, 7.853848, 0.0], [1.356015, 1.903963, 1.5195], [1.527919, 9.995806, 1.5195], [4.354899, 1.070979, 0.0], [-1.470965, 10.82879, 0.0], [-0.008432, 4.878905, 1.5195], [2.892366, 7.020864, 1.5195]]}, "structure_after_relaxing_A": {"symbols": ["O", "O", "O", "O", "O", "O", "O", "O", "O", "O", "O", "O", "Ga", "Ga", "Ga", "Ga", "Ga", "Ga", "Ga", "Ga"], "cell": [[5.809, 0.0, 0.0], [-2.925066, 11.899769, 0.0], [0.0, 0.0, 3.038931]], "positions": [[0.15384, 1.95406, 0.0], [2.766487, 2.062662, 0.0], [0.036774, 5.905395, 0.0], [2.84716, 5.994374, 0.0], [0.117447, 9.837107, 0.0], [2.730094, 9.945709, 0.0], [4.309693, 0.04449, 1.519465], [1.57998, 3.887223, 1.519465], [4.192627, 3.995825, 1.519465], [-1.308693, 7.903944, 1.519465], [1.303954, 8.012546, 1.519465], [-1.425759, 11.855279, 1.519465], [2.983887, 4.061075, 0.0], [-0.099953, 7.838694, 0.0], [1.36258, 1.88881, 1.519465], [1.521354, 10.01096, 1.519465], [4.352297, 1.077577, 0.0], [-1.468363, 10.822192, 0.0], [-0.00583, 4.872308, 1.519465], [2.889764, 7.027461, 1.519465]]}}], "superlattice": {"thicknesses_A": {"β-Al₀.₇₅In₀.₅Ga₀.₇₅O₃": 10.9, "β-Ga₂O₃": 10.6}, "atoms_held": [2, 5, 9, 12, 16, 19, 22, 25, 29, 32, 36, 39, 44, 47, 50, 53, 58, 61, 64, 67, 71, 74, 78, 81, 85, 88, 93, 96, 100, 103, 107, 110, 113, 116, 121, 124, 127, 130, 135, 138], "structure_before_relaxing_A": {"symbols": ["O", "O", "O", "O", "O", "O", "O", "O", "O", "O", "O", "O", "O", "O", "O", "O", "O", "O", "O", "O", "O", "O", "O", "O", "O", "O", "O", "O", "O", "O", "O", "O", "O", "O", "O", "O", "O", "O", "O", "O", "O", "O", "In", "In", "In", "In", "In", "In", "In", "Al", "Al", "Al", "Al", "Al", "Al", "Al", "Al", "Al", "Al", "Al", "Ga", "Ga", "Ga", "Ga", "Ga", "Ga", "Ga", "Ga", "Ga", "Ga", "O", "O", "O", "O", "O", "O", "O", "O", "O", "O", "O", "O", "O", "O", "O", "O", "O", "O", "O", "O", "O", "O", "O", "O", "O", "O", "O", "O", "O", "O", "O", "O", "O", "O", "O", "O", "O", "O", "O", "O", "O", "O", "Ga", "Ga", "Ga", "Ga", "Ga", "Ga", "Ga", "Ga", "Ga", "Ga", "Ga", "Ga", "Ga", "Ga", "Ga", "Ga", "Ga", "Ga", "Ga", "Ga", "Ga", "Ga", "Ga", "Ga", "Ga", "Ga", "Ga", "Ga"], "cell": [[5.809, 0.0, 0.0], [-2.925066, 11.899769, 0.0], [0.0, 0.0, 21.544901]], "positions": [[0.145768, 1.763473, -0.0], [0.145768, 1.763473, 3.116755], [0.145768, 1.763473, 6.23351], [0.145768, 1.763473, 9.350265], [2.730091, 1.828496, 3.116755], [2.730091, 1.828496, 6.23351], [2.730091, 1.828496, 9.350265], [0.08086, 5.777494, -0.0], [0.08086, 5.777494, 3.116755], [0.08086, 5.777494, 6.23351], [0.08086, 5.777494, 9.350265], [2.831987, 6.11677, 3.116755], [2.831987, 6.11677, 6.23351], [2.831987, 6.11677, 9.350265], [0.20731, 10.056605, -0.0], [0.20731, 10.056605, 3.116755], [0.20731, 10.056605, 6.23351], [0.20731, 10.056605, 9.350265], [2.676841, 10.110533, 3.116755], [2.676841, 10.110533, 6.23351], [2.676841, 10.110533, 9.350265], [4.335974, 0.114774, 1.558378], [4.335974, 0.114774, 4.675133], [4.335974, 0.114774, 7.791888], [1.464657, 3.661762, 1.558378], [1.464657, 3.661762, 4.675133], [1.464657, 3.661762, 7.791888], [1.464657, 3.661762, 10.908643], [4.296763, 3.858793, 1.558378], [4.296763, 3.858793, 4.675133], [4.296763, 3.858793, 7.791888], [-1.407776, 8.064167, 1.558378], [-1.407776, 8.064167, 4.675133], [-1.407776, 8.064167, 7.791888], [-1.407776, 8.064167, 10.908643], [1.417323, 8.223108, 1.558378], [1.417323, 8.223108, 4.675133], [1.417323, 8.223108, 7.791888], [-1.449394, 11.843774, 1.558378], [-1.449394, 11.843774, 4.675133], [-1.449394, 11.843774, 7.791888], [-1.449394, 11.843774, 10.908643], [2.943137, 3.968945, -0.0], [2.943137, 3.968945, 3.116755], [2.943137, 3.968945, 6.23351], [2.943137, 3.968945, 9.350265], [-0.047449, 7.909539, 3.116755], [-0.047449, 7.909539, 6.23351], [-0.047449, 7.909539, 9.350265], [1.278497, 1.741991, 1.558378], [1.278497, 1.741991, 4.675133], [1.278497, 1.741991, 7.791888], [1.56791, 10.180794, 1.558378], [1.56791, 10.180794, 4.675133], [1.56791, 10.180794, 7.791888], [1.56791, 10.180794, 10.908643], [4.339036, 0.994394, -0.0], [4.339036, 0.994394, 3.116755], [4.339036, 0.994394, 6.23351], [4.339036, 0.994394, 9.350265], [-1.466101, 10.881719, 3.116755], [-1.466101, 10.881719, 6.23351], [-1.466101, 10.881719, 9.350265], [0.01287, 4.787979, 1.558378], [0.01287, 4.787979, 4.675133], [0.01287, 4.787979, 7.791888], [2.881037, 7.112582, 1.558378], [2.881037, 7.112582, 4.675133], [2.881037, 7.112582, 7.791888], [2.881037, 7.112582, 10.908643], [0.15384, 1.95406, 12.428108], [0.15384, 1.95406, 15.467039], [0.15384, 1.95406, 18.50597], [2.766487, 2.062662, 12.428108], [2.766487, 2.062662, 15.467039], [2.766487, 2.062662, 18.50597], [2.766487, 2.062662, 0.0], [0.036774, 5.905395, 12.428108], [0.036774, 5.905395, 15.467039], [0.036774, 5.905395, 18.50597], [2.84716, 5.994374, 12.428108], [2.84716, 5.994374, 15.467039], [2.84716, 5.994374, 18.50597], [2.84716, 5.994374, 0.0], [0.117447, 9.837107, 12.428108], [0.117447, 9.837107, 15.467039], [0.117447, 9.837107, 18.50597], [2.730094, 9.945709, 12.428108], [2.730094, 9.945709, 15.467039], [2.730094, 9.945709, 18.50597], [2.730094, 9.945709, 0.0], [4.309693, 0.04449, 10.908642], [4.309693, 0.04449, 13.947573], [4.309693, 0.04449, 16.986504], [4.309693, 0.04449, 20.025435], [1.57998, 3.887223, 13.947573], [1.57998, 3.887223, 16.986504], [1.57998, 3.887223, 20.025435], [4.192627, 3.995825, 10.908642], [4.192627, 3.995825, 13.947573], [4.192627, 3.995825, 16.986504], [4.192627, 3.995825, 20.025435], [-1.308693, 7.903944, 13.947573], [-1.308693, 7.903944, 16.986504], [-1.308693, 7.903944, 20.025435], [1.303954, 8.012546, 10.908642], [1.303954, 8.012546, 13.947573], [1.303954, 8.012546, 16.986504], [1.303954, 8.012546, 20.025435], [-1.425759, 11.855279, 13.947573], [-1.425759, 11.855279, 16.986504], [-1.425759, 11.855279, 20.025435], [2.983887, 4.061075, 12.428108], [2.983887, 4.061075, 15.467039], [2.983887, 4.061075, 18.50597], [-0.099953, 7.838694, 12.428108], [-0.099953, 7.838694, 15.467039], [-0.099953, 7.838694, 18.50597], [-0.099953, 7.838694, 0.0], [1.36258, 1.88881, 10.908642], [1.36258, 1.88881, 13.947573], [1.36258, 1.88881, 16.986504], [1.36258, 1.88881, 20.025435], [1.521354, 10.01096, 13.947573], [1.521354, 10.01096, 16.986504], [1.521354, 10.01096, 20.025435], [4.352297, 1.077577, 12.428108], [4.352297, 1.077577, 15.467039], [4.352297, 1.077577, 18.50597], [-1.468363, 10.822192, 12.428108], [-1.468363, 10.822192, 15.467039], [-1.468363, 10.822192, 18.50597], [-1.468363, 10.822192, 0.0], [-0.00583, 4.872308, 10.908642], [-0.00583, 4.872308, 13.947573], [-0.00583, 4.872308, 16.986504], [-0.00583, 4.872308, 20.025435], [2.889764, 7.027461, 13.947573], [2.889764, 7.027461, 16.986504], [2.889764, 7.027461, 20.025435]]}, "structure_after_relaxing_A": {"symbols": ["O", "O", "O", "O", "O", "O", "O", "O", "O", "O", "O", "O", "O", "O", "O", "O", "O", "O", "O", "O", "O", "O", "O", "O", "O", "O", "O", "O", "O", "O", "O", "O", "O", "O", "O", "O", "O", "O", "O", "O", "O", "O", "In", "In", "In", "In", "In", "In", "In", "Al", "Al", "Al", "Al", "Al", "Al", "Al", "Al", "Al", "Al", "Al", "Ga", "Ga", "Ga", "Ga", "Ga", "Ga", "Ga", "Ga", "Ga", "Ga", "O", "O", "O", "O", "O", "O", "O", "O", "O", "O", "O", "O", "O", "O", "O", "O", "O", "O", "O", "O", "O", "O", "O", "O", "O", "O", "O", "O", "O", "O", "O", "O", "O", "O", "O", "O", "O", "O", "O", "O", "O", "O", "Ga", "Ga", "Ga", "Ga", "Ga", "Ga", "Ga", "Ga", "Ga", "Ga", "Ga", "Ga", "Ga", "Ga", "Ga", "Ga", "Ga", "Ga", "Ga", "Ga", "Ga", "Ga", "Ga", "Ga", "Ga", "Ga", "Ga", "Ga"], "cell": [[5.809, 0.0, 0.0], [-2.925066, 11.899769, 0.0], [0.0, 0.0, 21.544901]], "positions": [[0.121462, 1.817224, 0.103639], [0.145079, 1.764875, 3.133502], [0.145768, 1.763473, 6.23351], [0.115183, 1.814252, 9.274566], [2.731732, 1.848254, 3.111944], [2.730091, 1.828496, 6.23351], [2.750748, 1.871301, 9.306822], [0.060399, 5.91464, 0.025852], [0.110263, 5.784626, 3.136196], [0.08086, 5.777494, 6.23351], [0.051757, 5.747641, 9.345952], [2.875169, 6.159007, 3.097525], [2.831987, 6.11677, 6.23351], [2.843635, 6.155094, 9.347487], [0.146947, 9.905156, 0.071593], [0.20028, 10.039217, 3.121272], [0.20731, 10.056605, 6.23351], [0.194864, 10.011254, 9.347336], [2.682515, 10.068562, 3.123971], [2.676841, 10.110533, 6.23351], [2.67954, 10.051003, 9.329187], [4.321081, 0.074283, 1.596378], [4.335974, 0.114774, 4.675133], [4.329228, 0.089644, 7.774942], [1.481645, 3.707492, 1.557162], [1.464657, 3.661762, 4.675133], [1.485758, 3.675319, 7.800165], [1.530998, 3.809056, 10.981322], [4.330471, 3.898521, 1.552647], [4.296763, 3.858793, 4.675133], [4.288465, 3.86199, 7.805073], [-1.316978, 8.00191, 1.417653], [-1.407776, 8.064167, 4.675133], [-1.401454, 8.071115, 7.806763], [-1.354374, 7.972281, 11.049745], [1.363727, 8.172159, 1.49042], [1.417323, 8.223108, 4.675133], [1.397468, 8.210023, 7.801193], [-1.442178, 11.856797, 1.572777], [-1.449394, 11.843774, 4.675133], [-1.448983, 11.849642, 7.795562], [-1.426083, 11.83192, 10.887778], [2.994471, 4.013054, -0.02717], [2.955243, 4.011326, 3.10259], [2.943137, 3.968945, 6.23351], [2.976203, 4.02622, 9.400347], [-0.064507, 7.892878, 3.08435], [-0.047449, 7.909539, 6.23351], [-0.075979, 7.860673, 9.398861], [1.306144, 1.777489, 1.611399], [1.278497, 1.741991, 4.675133], [1.299923, 1.762515, 7.761051], [1.528959, 10.120396, 1.598243], [1.56791, 10.180794, 4.675133], [1.556884, 10.147877, 7.777412], [1.527935, 10.100126, 10.852058], [4.34145, 1.007909, 0.088467], [4.336376, 1.002048, 3.128532], [4.339036, 0.994394, 6.23351], [4.334214, 0.99817, 9.29855], [-1.473711, 10.876514, 3.120672], [-1.466101, 10.881719, 6.23351], [-1.47523, 10.854477, 9.332219], [0.038771, 4.857267, 1.541405], [0.01287, 4.787979, 4.675133], [0.0176, 4.775074, 7.78559], [2.897561, 7.155133, 1.52755], [2.881037, 7.112582, 4.675133], [2.879413, 7.127923, 7.785246], [2.877976, 7.080259, 10.95066], [0.14985, 1.897033, 12.405145], [0.15384, 1.95406, 15.467039], [0.156877, 1.896209, 18.515595], [2.756499, 2.029155, 12.438758], [2.766487, 2.062662, 15.467039], [2.756845, 2.045436, 18.509809], [2.753335, 1.873589, 0.076954], [0.057299, 5.942973, 12.427463], [0.036774, 5.905395, 15.467039], [0.066873, 5.94665, 18.486536], [2.831869, 5.973751, 12.421703], [2.84716, 5.994374, 15.467039], [2.852418, 6.005526, 18.525105], [2.836953, 6.111265, 0.028731], [0.139829, 9.889112, 12.382106], [0.117447, 9.837107, 15.467039], [0.123037, 9.857389, 18.510826], [2.679719, 10.033609, 12.349262], [2.730094, 9.945709, 15.467039], [2.716309, 9.959055, 18.53172], [2.690633, 10.034055, 0.106829], [4.324285, 0.060694, 10.8152], [4.303447, 0.054903, 13.938823], [4.309693, 0.04449, 16.986504], [4.315551, 0.091818, 20.109571], [1.571255, 3.879967, 13.952028], [1.57998, 3.887223, 16.986504], [1.522801, 3.832846, 19.95518], [4.245908, 3.93438, 11.056726], [4.200044, 4.004699, 13.973553], [4.192627, 3.995825, 16.986504], [4.279292, 3.967748, 19.879343], [-1.3149, 7.919461, 13.965292], [-1.308693, 7.903944, 16.986504], [-1.284342, 7.940839, 20.014298], [1.36429, 8.141918, 10.980424], [1.316764, 8.03188, 13.946083], [1.303954, 8.012546, 16.986504], [1.314281, 8.062148, 20.040811], [-1.434396, 11.834704, 13.942], [-1.425759, 11.855279, 16.986504], [-1.433758, 11.813991, 20.042191], [2.971269, 4.013087, 12.487421], [2.983887, 4.061075, 15.467039], [2.975189, 4.039934, 18.467521], [-0.074904, 7.895051, 12.477899], [-0.099953, 7.838694, 15.467039], [-0.088372, 7.875, 18.491517], [-0.058647, 7.903247, -0.028946], [1.302792, 1.81668, 10.84058], [1.352688, 1.859545, 13.929831], [1.36258, 1.88881, 16.986504], [1.300069, 1.820579, 20.078645], [1.533908, 10.041912, 13.925376], [1.521354, 10.01096, 16.986504], [1.532019, 10.070849, 20.078225], [4.33608, 1.044778, 12.378757], [4.352297, 1.077577, 15.467039], [4.335928, 1.060383, 18.533983], [-1.477496, 10.816765, 12.408965], [-1.468363, 10.822192, 15.467039], [-1.474312, 10.823124, 18.505067], [-1.471188, 10.833117, 0.05393], [-0.000549, 4.842991, 10.956694], [-0.003495, 4.884807, 13.94209], [-0.00583, 4.872308, 16.986504], [0.015182, 4.921185, 20.000257], [2.893675, 7.018551, 13.941535], [2.889764, 7.027461, 16.986504], [2.905344, 7.086485, 20.01873]]}}, "run_times": ["r²SCAN relaxation of a strained layer in the DFT code (20 atoms): 46 s on 16 vCPUs (AMD EPYC).", "r²SCAN bands and permittivity of a strained layer in the DFT code (20 atoms): 107 s on 16 vCPUs (AMD EPYC).", "r²SCAN, HSE06, dielectric-dependent hybrid and spin–orbit levels of a strained layer in the DFT code (20 atoms): 70 s on 16 vCPUs (AMD EPYC).", "r²SCAN relaxation of a strained layer in the DFT code (20 atoms): 43 s on 16 vCPUs (Intel Xeon).", "r²SCAN bands and permittivity of a strained layer in the DFT code (20 atoms): 545 s on 16 vCPUs (Intel Xeon).", "r²SCAN, HSE06, dielectric-dependent hybrid and spin–orbit levels of a strained layer in the DFT code (20 atoms): 74 s on 16 vCPUs (AMD EPYC).", "r²SCAN relaxation of the superlattice (140 atoms): 130 s on 16 vCPUs (AMD EPYC)."]}